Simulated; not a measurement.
{"formula": "KMnBrCl2", "space_group": "P4/mmm", "property": "orbital make-up of the electronic states", "method": {"name": "r²SCAN+U+rVV10 (U = 1.7 eV on Mn), with Löwdin's projections of the states", "program": "our DFT code", "known_error": "In our tests on eleven compounds of Cr to Ni, VASP's U, which acts on other orbitals than our DFT code's, gave the d states 1 to 9 points more of the valence edge, in one made the lowest empty state another band's, and moved the d states' centre up by up to 0.4 eV and the anion's p down by up to 0.6 in the five where those were compared, while another choice of orbitals often changes a share by 10 to 60% of itself."}, "notes": ["Our DFT code projects the states on free atoms' orbitals, made orthogonal by Löwdin's method, and our own script averages over energy, so counts and shares are approximate.", "A shell's centre is the mean energy of the middle 80% of its filled states, over all its element's atoms, and its marks are the means around their 10% and 90% points. Its count includes its share of the bonds, so a formally empty shell has one too.", "Energies are from the valence-band top, and states are counted down to −12 eV, or −17 for K 3p, Br 4p and Cl 3p. A shell may have gaps between its marks, so its centre is a mean and needn't be a level. Weight in a distant band can pull a mark far out, and the centre too.", "The U lowers the filled states of the shell that it acts on and raises the empty ones, so these figures depend on its size.", "The shares of the highest filled and the lowest empty state are means over any states that are degenerate with them. Those within 0.3 eV can differ, since a flatter band nearby can outweigh that state.", "The rest of the states lies in shells that aren't named, such as most elements' outer s, or in no orbital, as between the atoms. At the lowest empty state it is so large that the named shells are a poor description. Most metals' empty p shells aren't projected on, so their neighbours' counts and shares take in part of that weight.", "These states are calculated without spin–orbit coupling, which would split Br 4p.", "The remaining notes are on the crystal's structure and ground state.", "In our tests on five chlorides and bromides, the gap in r²SCAN with a U was up to 1.5 eV too narrow.", "r²SCAN+U+rVV10 can choose the wrong magnetic order, or give one to a crystal that really has none."], "structure": {"cell": {"a": 4.992, "c": 5.357}, "sites": [["K", "1a", 0, 0, 0], ["Mn", "1d", 0.5, 0.5, 0.5], ["Br", "1c", 0.5, 0.5, 0], ["Cl", "2e", 0, 0.5, 0.5]], "relaxed_in": "r²SCAN+U+rVV10 (U = 1.7 eV on Mn)", "starting_structure": "a calculated one from the Alexandria database"}, "values": {"filled_shells": {"K 3p": {"electrons_per_atom": 6.0, "centre_eV": -12.24, "lower_mark_eV": -12.3, "upper_mark_eV": -12.2}, "Mn 3d": {"electrons_per_atom": 5.2, "centre_eV": -2.57, "lower_mark_eV": -3.8, "upper_mark_eV": -0.4}, "Br 4p": {"electrons_per_atom": 5.7, "centre_eV": -1.45, "lower_mark_eV": -3.4, "upper_mark_eV": -0.4}, "Cl 3p": {"electrons_per_atom": 5.7, "centre_eV": -1.92, "lower_mark_eV": -3.8, "upper_mark_eV": -0.6}}, "shares_within_0.3_eV_of_the_valence_band_top_percent": {"Cl 3p": 39, "Mn 3d": 34, "Br 4p": 25, "the rest": 2}, "shares_within_0.3_eV_of_the_conduction_band_bottom_percent": {"Mn 3d": 64, "Cl 3p": 2, "Br 4p": 1, "the rest": 33}, "shares_of_the_highest_filled_state_percent": {"Br 4p": 46, "Cl 3p": 28, "Mn 3d": 24, "the rest": 2}, "shares_of_the_lowest_empty_state_percent": {"Cl 3p": 1, "the rest": 99}}, "ground_state": {"method": "r²SCAN+U+rVV10", "program": "our DFT code", "energy_above_hull_meV_per_atom": 40, "magnetic_order": "antiferromagnetic"}, "notes_on_the_results": {"notes": ["The highest energy at which K 3p holds most of the states is −12.18 eV, and the next band begins 7.15 eV above that."]}, "run_times": {"this_property": ["Our DFT code, r²SCAN+U+rVV10 single point with density of states (10 atoms, 5×5×5 k-mesh, 11×11×11 k-mesh for the density of states, spin-polarised): 39 s on 16 vCPUs (Intel Xeon)."]}}